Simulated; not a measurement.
{"reaction": "[Sn(OH)₄(H₂O)₂] + HSO₄⁻ + H⁺ ⇌ [Sn(SO₄)(OH)₂(H₂O)₃] + H₂O", "what": "Exchange of hydroxide, oxide or water for HSO₄⁻, and a proton, to give Sn(IV) with 1 × sulfate, at a net charge of 0", "ligand": {"name": "sulfate", "as_a_neutral_molecule": "H₂SO₄", "SMILES_without_its_movable_protons,_and_with_its_donors_numbered": "[O-:1]S([O-:2])(=[O:3])=[O:4]"}, "about": "An equilibrium in water at 25 °C and infinite dilution, of the sort that decides what wet etches, cleans and polishes dissolve and keep in solution. A complex here has one central atom, and is given in its lowest form found, with whatever number of bound waters that has. Ions and ligands are crossed to fill series, so many of these species would really precipitate, polymerise or react further, or form too slowly to be seen, and none of that is considered.", "series": ["Exchange of hydroxide, oxide or water for HSO₄⁻, and a proton, to give M(IV) with 1 × sulfate, at a net charge of 0", "Exchange of hydroxide, oxide or water for L, with a charge of −1, and a proton, to give Sn(IV) with 1 × L, at a net charge of 0", "Exchange of hydroxide, oxide or water for HSO₄⁻, and a proton, to give Sn(IV) with n × sulfate, at a net charge of 0", "Exchange of hydroxide, oxide or water for HSO₄⁻, and a proton, to give Sn(IV) with 1 × sulfate, at a net charge of q"], "method": {"solvent": "There are two models of the water, both inside a continuum. The fuller one gives each solute 12 explicit outer waters, beyond any that are bound to its centre. The other has no outer waters. The continuum has no hydrogen bonds, and hydrates small or highly charged ions too weakly, so without outer waters a reaction that neutralises charge is often too favourable by many powers of ten.", "structures": "The learned potential OrbMol-v2, with a cheap continuum and corrections from DFT, searched the number of bound waters, the donors, the protons' places, the shape and the conformation. The lowest forms were then relaxed in B3LYP-D4 by PySCF, in C-PCM water with SMD's radii, with def2-SVP on H to F, def2-TZVP on heavier atoms (less the main groups' f functions), and diffuse functions on N, chalcogens and halogens. They were ranked by their free energy in ωB97M-V, the main method, less 8 kJ/mol for each bound water, which is our estimate of its gain from outer waters. The lowest was given outer waters, as were any close second and any likely form with one or two more bound waters, which may last only among outer ones. The lowest of those was then taken, by that method and the potential's vibrations, or by DFT's own where those were in doubt. It's used in every method. The model with no outer waters uses the form from which that cluster was begun, which needn't be its own lowest. Except under its clusters, a species is described below as it is with no outer waters.", "outer_waters": "The learned potential searched about 250 arrangements of the outer waters on that form, and B3LYP-D4 relaxed the whole of the likeliest cluster in which the solute keeps its protons and ligands. Its vibrations are from one-sided differences of DFT's forces, less the potential's estimate of their anharmonic error. A solute X has the chemical potential of X(H₂O)₁₂, less that of (H₂O)₁₂ at a twelfth of the liquid's concentration. One minimum so stands for the liquid's many arrangements. Bound waters may come off as it relaxes, which leaves more than 12 outer ones, and those further ones are subtracted at water's own chemical potential. The solute's conformation isn't searched again among the waters, so it may keep an inner hydrogen bond that they would really open. A free ligand, or an ion with only water's ligands, usually has the mean of two or three independent searches. Any CCSD(T) value with outer waters is ωB97M-V's, plus what CCSD(T) changes in the reaction without them, in which each proton is for this counted as H₃O⁺ less H₂O. There is none if a species has another form among the waters.", "free_energies": "All methods share the terms for nuclear motion: a rigid rotor with B3LYP-D4's unscaled harmonic vibrations, from differences of its forces, with Grimme's free-rotor entropy for modes under about 100 cm⁻¹. Small imaginary wavenumbers, which waters' nearly free turns often give, count as real. The terms include the spin's multiplicity and the symmetry number, which for a complex and its clusters is that of its donors on the nearest ideal polyhedron, halved if it's chiral and its ligand isn't. A linear complex has the whole molecule's, if that is larger. Other forms, conformers and orbital degeneracy aren't counted. Solutes are at 1 mol/L, and water is the pure liquid.", "energies": "Final energies are single points by PySCF, in the def2-TZVPD basis with density fitting, in SMD's continuum of water at 25 °C, with SMD18's radii for Br and I and at least 2 Å for each metal. Elements past Kr have def2's scalar-relativistic core potentials, and there is no other relativity, no spin–orbit coupling and no counterpoise correction. The second continuum is C-PCM, with 1.2 times the van der Waals radii (1.32 Å for H, and at least 2.4 Å for metals) and no surface tensions. The values in a vacuum are on the same structures. There most ions with two or more negative charges don't bind their last electrons, which only the basis holds in. CCSD(T) is a composite estimate of its basis limit in a vacuum, with ωB97M-V's solvation energy added: Hartree–Fock in quadruple zeta, MP2's correlation extrapolated from triple and quadruple zeta (both by PySCF), and Psi4's DLPNO-CCSD(T) less its local MP2 in triple zeta, with its normal cut-offs, but for a tight one on pairs and looser ones on triples. The bases are jun-cc-pV(n+d)Z for H, B to F and Al to Cl, cc-pwCVnZ for the d block, and aug-cc-pwCVnZ less its highest diffuse shell for the heavier p block, with core potentials from Cu on. The d block's outer cores and the heavier p block's d shells are correlated, and other cores are frozen. On 14 small reactions of ours, the local approximation was 0.014 eV (0.6% of their mean size) from canonical CCSD(T) on average, and at most 0.04 eV (3%), and bound every complex a little too weakly.", "water": "With outer waters, a water molecule's chemical potential is the step from (H₂O)₁₂ to (H₂O)₁₃, by the means of about 16 searches of each. Without them, it's that of one molecule in the continuum, at 55.34 mol/L.", "protons": "With outer waters, the proton's chemical potential is calculated, as the step from (H₂O)₁₂ to H⁺(H₂O)₁₂. Without them it isn't calculated: its hydration free energy is −1112.5 kJ/mol, which Tissandier and colleagues derived from measurements (as given by Kelly, Cramer and Truhlar, J. Phys. Chem. B 111, 408).", "properties": "Charges, spins and Wiberg's bond orders are of ωB97M-V's orbitals in SMD, in intrinsic atomic orbitals that are built on the free atoms' Hartree–Fock orbitals. The frontier levels are that calculation's too, where the lowest empty one is often a diffuse state, and the dipole is about the centre of mass.", "tests": "Of 464 species that were searched again with twice the starts, 13 came out over 14 kJ/mol lower with outer waters, which is 2.5 powers of ten in a constant, and 13 as much higher. The largest fall was 25 kJ/mol. Of 925 searches of outer waters on ions that had several, 1 ended over 25 kJ/mol above their middle one, or the lower of two. Such a stray is left out, but wouldn't be noticed in a complex with a ligand, which nearly always has only one. In 189 reactions with no outer waters, ωB97M-V/def2-QZVPPD was 2.9 kJ/mol from the main method on average (4.2% of their free energies' mean size). In 189 reactions with no outer waters, ωB97M-V by Psi4 was 0.9 kJ/mol from the main method on average (1.3% of their free energies' mean size).", "runs": "The runs below include those on rival forms, whose warnings needn't apply to the forms that are used."}, "results": [{"model": "with 12 outer waters", "equation": "[Sn(OH)₄(H₂O)₂] + HSO₄⁻ + H⁺ ⇌ [Sn(SO₄)(OH)₂(H₂O)₃] + H₂O", "known_error": "We found too few measured constants of this sort to check it. As a rough guide, this is the check of our binding constants. Against 553 binding constants that were measured, or follow from measured constants, ωB97M-V's values with 12 outer waters were 2.5 powers of ten off on average (50% of their mean size), with a mean error of +1.8.", "scatter": "Independent searches of one solute's outer waters scatter by about 6 kJ/mol, which here is a standard deviation of about 1.3 in the value.", "log₁₀ K of exchange": {"ωB97M-V": 4.8, "PBE0-D3(BJ)": 4.0, "r²SCAN-D4": 2.4, "CCSD(T)": 5.3}, "agreement": "The 4 methods agree in sign, and span 2.9, or 60% of ωB97M-V's value. They share the structures and the model of the water, whose errors aren't in that spread."}, {"model": "with no outer waters", "equation": "[Sn(OH)₄(H₂O)₂] + HSO₄⁻ + H⁺ ⇌ [Sn(SO₄)(OH)₂(H₂O)₃] + H₂O", "known_error": "We found too few measured constants of this sort to check it. As a rough guide, this is the check of our binding constants. Against 553 binding constants that were measured, or follow from measured constants, ωB97M-V's values with no outer waters were 9.3 powers of ten off on average (185% of their mean size), with a mean error of +9.3.", "log₁₀ K of exchange": {"ωB97M-V": 2.6, "PBE0-D3(BJ)": 6.2, "r²SCAN-D4": 4.7, "LC-ωPBE-D3(BJ)": 6.0, "CCSD(T)": 4.7}, "agreement": "The 5 methods agree in sign, and span 3.6, or 138% of ωB97M-V's value. They share the structures and the model of the water, whose errors aren't in that spread.", "in_another_continuum": {"ωB97M-V in C-PCM": 2.1}}], "free_energy's_parts_kJ_per_mol": {"ωB97M-V energy in a vacuum": -1354.2, "ωB97M-V SMD solvation": 144.6, "the protons' cited hydration": 1112.5, "B3LYP-D4 nuclear motion, with spin and symmetry": 82.4, "total with no outer waters": -14.7, "ωB97M-V change to the model with outer waters": -12.8, "total with 12 outer waters": -27.4}, "species": [{"species": "[Sn(OH)₄(H₂O)₂]", "spin": "singlet", "coordination_number": 6, "shape": "distorted octahedral", "opposite_each_other": ["H₂O and OH", "H₂O and OH", "OH and OH"], "bonds_to_the_centre": [{"donor": "OH", "B3LYP-D4_lengths_Å": [2.021, 2.025, 2.031, 2.033], "ωB97M-V_bond_orders": [0.61, 0.6, 0.59, 0.59]}, {"donor": "H₂O", "B3LYP-D4_lengths_Å": [2.294, 2.31], "ωB97M-V_bond_orders": [0.26, 0.26]}], "ωB97M-V_charges_e": {"Sn": 1.96, "OH, on average": -0.58, "H₂O, on average": 0.17}, "most_positive_proton": {"on": "O", "ωB97M-V_charge_e": 0.441, "B3LYP-D4_bond_length_Å": 0.973}, "ωB97M-V_levels_eV": {"highest filled": -10.799, "lowest empty": 0.226}, "ωB97M-V_dipole_D": 6.47, "ωB97M-V_SMD_solvation_energy_kJ_per_mol": -150.7, "CCSD_T1_diagnostic": 0.0139, "B3LYP-D4_zero_point_energy_kJ_per_mol": 263.0, "symmetry_number": 2, "searched": {"relaxations by the learned potential": 264, "constitutions ranked by DFT": 7, "forms that DFT began to relax": 6}, "other_forms": [{"form": "[Sn(OH)₄(H₂O)]", "spin": "singlet", "shape": "trigonal bipyramidal", "donors": {"OH": 4, "H₂O": 1}, "free_energy_above_it_with_no_outer_waters_kJ_per_mol": {"ωB97M-V": 6.1, "PBE0-D3(BJ)": 0.9, "r²SCAN-D4": 8.9, "LC-ωPBE-D3(BJ)": 1.5}}, {"form": "[Sn(OH)₄]", "spin": "singlet", "shape": "tetrahedral", "donors": {"OH": 4}, "free_energy_above_it_with_no_outer_waters_kJ_per_mol": {"ωB97M-V": 16.1, "PBE0-D3(BJ)": 5.6, "r²SCAN-D4": 22.8, "LC-ωPBE-D3(BJ)": 7.2}}], "its_clusters_with_outer_waters": [{"hydrogen_bonds_given_to_the_outer_waters": 7, "hydrogen_bonds_taken_from_them": 8, "ωB97M-V_charge_on_them_e": -0.06, "B3LYP-D4_bonds_to_the_centre_Å": {"OH": [2.044, 2.057, 2.064, 2.069], "H₂O": [2.174, 2.203]}, "ωB97M-V_chemical_potential_less_that_with_no_outer_waters_kJ_per_mol": -13.4}, {"hydrogen_bonds_given_to_the_outer_waters": 8, "hydrogen_bonds_taken_from_them": 7, "ωB97M-V_charge_on_them_e": -0.03, "B3LYP-D4_bonds_to_the_centre_Å": {"OH": [2.028, 2.057, 2.068, 2.069], "H₂O": [2.182, 2.188]}, "ωB97M-V_chemical_potential_less_that_with_no_outer_waters_kJ_per_mol": -26.0}, {"hydrogen_bonds_given_to_the_outer_waters": 7, "hydrogen_bonds_taken_from_them": 8, "ωB97M-V_charge_on_them_e": -0.12, "B3LYP-D4_bonds_to_the_centre_Å": {"OH": [2.037, 2.054, 2.064, 2.07], "H₂O": [2.174, 2.179]}, "ωB97M-V_chemical_potential_less_that_with_no_outer_waters_kJ_per_mol": -25.1}]}, {"species": "HSO₄⁻", "spin": "singlet", "the_ligands'_movable_protons_are_on": {"sulfuryl O": 1}, "most_positive_proton": {"on": "O", "ωB97M-V_charge_e": 0.426, "B3LYP-D4_bond_length_Å": 0.975}, "ωB97M-V_most_negative_donor's_charge_e": -1.05, "ωB97M-V_levels_eV": {"highest filled": -10.128, "lowest empty": 0.955}, "ωB97M-V_dipole_D": 4.09, "ωB97M-V_SMD_solvation_energy_kJ_per_mol": -285.1, "CCSD_T1_diagnostic": 0.0152, "B3LYP-D4_zero_point_energy_kJ_per_mol": 70.0, "symmetry_number": 1, "searched": {"relaxations by the learned potential": 176, "constitutions ranked by DFT": 1, "forms that DFT began to relax": 2}, "its_clusters_with_outer_waters": [{"hydrogen_bonds_given_to_the_outer_waters": 1, "hydrogen_bonds_taken_from_them": 7, "ωB97M-V_charge_on_them_e": -0.15, "ωB97M-V_chemical_potential_less_that_with_no_outer_waters_kJ_per_mol": 0.4}, {"hydrogen_bonds_given_to_the_outer_waters": 1, "hydrogen_bonds_taken_from_them": 5, "ωB97M-V_charge_on_them_e": -0.09, "ωB97M-V_chemical_potential_less_that_with_no_outer_waters_kJ_per_mol": -2.5}, {"hydrogen_bonds_given_to_the_outer_waters": 1, "hydrogen_bonds_taken_from_them": 6, "ωB97M-V_charge_on_them_e": -0.1, "ωB97M-V_chemical_potential_less_that_with_no_outer_waters_kJ_per_mol": -0.9}]}, {"species": "[Sn(SO₄)(OH)₂(H₂O)₃]", "spin": "singlet", "coordination_number": 6, "shape": "octahedral", "opposite_each_other": ["H₂O and H₂O", "H₂O and OH", "OH and sulfuryl O of SO₄"], "bonds_to_the_centre": [{"donor": "sulfuryl O of SO₄", "B3LYP-D4_lengths_Å": [2.079], "ωB97M-V_bond_orders": [0.48]}, {"donor": "OH", "B3LYP-D4_lengths_Å": [1.994, 1.995], "ωB97M-V_bond_orders": [0.67, 0.66]}, {"donor": "H₂O", "B3LYP-D4_lengths_Å": [2.179, 2.182, 2.203], "ωB97M-V_bond_orders": [0.36, 0.36, 0.33]}], "ωB97M-V_charges_e": {"Sn": 2.0, "SO₄": -1.44, "OH, on average": -0.53, "H₂O, on average": 0.17}, "most_positive_proton": {"on": "O", "ωB97M-V_charge_e": 0.454, "B3LYP-D4_bond_length_Å": 0.975}, "ωB97M-V_levels_eV": {"highest filled": -10.422, "lowest empty": 0.028}, "ωB97M-V_dipole_D": 19.34, "ωB97M-V_SMD_solvation_energy_kJ_per_mol": -260.4, "CCSD_T1_diagnostic": 0.0148, "B3LYP-D4_zero_point_energy_kJ_per_mol": 312.8, "symmetry_number": 1, "searched": {"relaxations by the learned potential": 660, "constitutions ranked by DFT": 38, "forms that DFT began to relax": 10}, "other_forms": [{"form": "[Sn(SO₄)(OH)₂(H₂O)₂]", "spin": "singlet", "shape": "octahedral", "donors": {"sulfuryl O of SO₄": 2, "H₂O": 2, "OH": 2}, "free_energy_above_it_with_no_outer_waters_kJ_per_mol": {"ωB97M-V": 10.9, "PBE0-D3(BJ)": 15.9, "r²SCAN-D4": 18.6, "LC-ωPBE-D3(BJ)": 11.4}}], "B3LYP-D4_harmonic_wavenumbers_cm⁻¹": "38 80 110 113 125 145 155 164 165 175 181 189 195 218 227 286 335 356 369 399 424 454 459 510 568 576 582 597 628 704 727 732 854 888 926 960 996 1012 1096 1204 1576 1581 1594 3029 3061 3704 3750 3752 3768 3774 3778", "B3LYP-D4_atoms_Å": "Sn 0.000 0.000 0.000; O -3.743 2.404 0.148; S -2.311 2.320 0.354; O -1.916 2.524 1.764; O -1.543 3.211 -0.542; O -1.891 0.864 -0.012; O 1.877 -0.570 0.361; O -0.937 -1.540 1.266; O -0.521 -0.981 -1.656; O 0.631 1.832 -1.003; O 0.180 0.985 1.935; H 2.225 -1.090 -0.383; H -0.437 -1.816 2.056; H -1.185 -2.357 0.795; H 0.184 -1.590 -1.932; H 1.465 2.223 -0.687; H -0.088 2.533 -0.921; H 1.029 1.436 2.094; H -0.558 1.659 2.062", "its_clusters_with_outer_waters": [{"hydrogen_bonds_given_to_the_outer_waters": 4, "hydrogen_bonds_taken_from_them": 6, "ωB97M-V_charge_on_them_e": 0.14, "B3LYP-D4_bonds_to_the_centre_Å": {"sulfuryl O of SO₄": [2.082], "OH": [2.017, 2.024], "H₂O": [2.136, 2.142, 2.143]}, "ωB97M-V_chemical_potential_less_that_with_no_outer_waters_kJ_per_mol": -37.2}], "the_first_cluster's_B3LYP-D4_atoms_Å": "Sn 0.000 0.000 0.000; O -3.825 2.238 -0.212; S -2.477 2.131 0.333; O -2.441 2.097 1.807; O -1.576 3.174 -0.191; O -1.931 0.763 -0.156; O 1.904 -0.586 0.315; O -0.774 -1.630 1.156; O -0.283 -0.876 -1.802; O 0.591 1.855 -0.878; O 0.102 0.923 1.930; H 2.343 -0.807 -0.522; H -0.052 -2.026 1.714; H -1.262 -2.387 0.646; H 0.038 -1.793 -1.801; H 1.512 2.189 -0.624; H -0.092 2.554 -0.680; H 0.976 1.445 2.121; H -0.685 1.466 2.161; O 3.547 0.835 -2.466; H 3.846 -0.063 -2.257; H 2.671 0.720 -2.908; O -2.085 -3.445 -0.040; H -1.607 -3.822 -0.796; H -2.871 -2.969 -0.432; O 1.585 -2.191 2.416; H 1.914 -1.749 1.589; H 1.951 -3.088 2.406; O -4.121 -2.020 -1.032; H -4.845 -2.540 -1.411; H -3.693 -1.556 -1.804; O 3.125 -0.215 3.768; H 4.049 -0.504 3.723; H 2.608 -0.961 3.390; O 2.347 2.014 2.370; H 2.771 1.242 2.821; H 2.752 2.083 1.479; O -0.813 2.687 -3.760; H -0.815 3.024 -4.668; H -0.155 1.952 -3.765; O -2.763 -0.814 -3.018; H -1.872 -0.818 -2.597; H -3.016 0.139 -3.062; O 1.042 0.577 -3.670; H 0.555 -0.015 -3.038; H 1.075 0.091 -4.507; O -2.860 -0.528 2.893; H -2.166 -0.969 2.367; H -2.813 0.399 2.590; O -3.391 1.876 -3.105; H -3.581 2.104 -2.175; H -2.482 2.214 -3.288; O 3.070 2.430 -0.341; H 3.374 1.847 -1.089; H 3.380 3.324 -0.553"}], "run_times": ["a search by a learned potential (OrbMol-v2, with a cheap continuum), with single points by B3LYP-D4 in C-PCM water in PySCF, 3 runs (3 to 15 atoms): 18 to 136 s each on 8 vCPUs (AMD EPYC).", "relaxation of the likeliest forms by B3LYP-D4 in C-PCM water, in PySCF, 3 runs (15 to 19 atoms): 162 to 707 s each on 8 vCPUs (AMD EPYC).", "a search by a learned potential (OrbMol-v2, with a cheap continuum), with single points and forces by B3LYP-D4 in C-PCM water in PySCF (15 atoms): 153 s on 8 vCPUs (AMD EPYC).", "relaxation of the likeliest forms by B3LYP-D4 in C-PCM water, in PySCF, 2 runs (3 to 6 atoms): 17 to 54 s each on 4 vCPUs (AMD EPYC).", "vibrations by B3LYP-D4 in C-PCM water, in PySCF, 4 runs (3 to 12 atoms): 5 to 327 s each on 4 vCPUs (AMD EPYC).", "def2-TZVPD single points in PySCF, in four functionals in SMD water, and in ωB97M-V also in C-PCM and a vacuum, 11 runs (3 to 19 atoms): 11 to 736 s each on 4 vCPUs (AMD EPYC, Intel Xeon).", "vibrations by B3LYP-D4 in C-PCM water, in PySCF, 3 runs (15 to 19 atoms): 179 to 519 s each on 16 vCPUs (AMD EPYC, Intel Xeon).", "a search of outer waters by a learned potential (OrbMol-v2, with a cheap continuum), 7 runs (42 to 55 atoms): 442 to 1,413 s each on 32 vCPUs (AMD EPYC, Intel Xeon).", "relaxation with outer waters by B3LYP-D4 in C-PCM water, in PySCF, 7 runs (42 to 55 atoms): 547 to 1,464 s each on 16 vCPUs (AMD EPYC).", "vibrations with outer waters by B3LYP-D4 in C-PCM water, in PySCF, 12 runs (42 to 55 atoms): 1,261 to 2,097 s each on 32 vCPUs (AMD EPYC, Intel Xeon).", "def2-TZVPD single points in PySCF, in three functionals in SMD water, 6 runs (42 to 51 atoms): 428 to 1,234 s each on 16 vCPUs (AMD EPYC, Intel Xeon).", "a search by a learned potential (OrbMol-v2, with a cheap continuum), with single points by B3LYP-D4 in C-PCM water in PySCF (19 atoms): 226 s on 16 vCPUs (AMD EPYC).", "a search by a learned potential (OrbMol-v2, with a cheap continuum), with single points and forces by B3LYP-D4 in C-PCM water in PySCF, 2 runs (19 atoms): 193 to 315 s each on 16 vCPUs (AMD EPYC, Intel Xeon).", "def2-TZVPD single points in PySCF, in three functionals in SMD water (55 atoms): 1,098 s on 32 vCPUs (AMD EPYC)."]}